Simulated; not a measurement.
{"formula": "Ni4InSn6", "space_group": "I-42m", "property": "orbital make-up of the electronic states", "method": {"name": "r²SCAN, with Löwdin's projections of the states", "program": "our DFT code", "known_error": "In our tests on 61 crystals, our DFT code and VASP agreed within 0.05 eV on a centre and 1 point on a share nine times in ten, but another choice of orbitals often changes a share by 10 to 60% of itself, and typically moves a centre by 0.1 eV, or by 0.3 for an early metal's d and 0.7 for a metal's p."}, "notes": ["Our DFT code projects the states on free atoms' orbitals, made orthogonal by Löwdin's method, and our own script averages over energy, so counts and shares are approximate.", "A shell's centre is the mean energy of the middle 80% of its filled states, over all its element's atoms, and its marks are the means around their 10% and 90% points. Its count includes its share of the bonds, so a formally empty shell has one too.", "Energies are from the Fermi level, and states are counted down to −12 eV, or −17 for In 5s, In 5p, Sn 5s and Sn 5p. A shell may have gaps between its marks, so its centre is a mean and needn't be a level. Weight in a distant band can pull a mark far out, and the centre too.", "Densities of states are of both spins, and are converged to about 5%, except beside narrow peaks and in dips. Those at the Fermi level are averaged over about 0.1 eV, so beside a steep edge they take in its tail.", "The rest of the states lies in shells that aren't named, such as most elements' outer s, or in no orbital, as between the atoms. Most metals' empty p shells aren't projected on, so their neighbours' counts and shares take in part of that weight.", "These states are calculated without spin–orbit coupling, which would split In 5p and Sn 5p.", "The remaining notes are on the crystal's structure and ground state.", "r²SCAN puts grey tin, the reference for Sn, about 0.1 eV per atom too far below white tin, the metal (against the real difference in Mehl et al., arXiv:2010.07168). So a metal's formation energy can be about 0.1 eV too high for each Sn atom, as our fit to measured intermetallics also finds, with a wide scatter. That changes its energy above the hull only where elemental Sn is a competing phase."], "structure": {"cell": {"a": 6.769, "c": 9.365}, "sites": [["Ni", "8i", 0.1728, 0.1728, 0.4268], ["In", "2a", 0, 0, 0], ["Sn", "4c", 0, 0.5, 0], ["Sn", "8i", 0.1657, 0.1657, 0.7143]], "relaxed_in": "r²SCAN", "starting_structure": "a calculated one from the Alexandria database"}, "values": {"filled_shells": {"Ni 3d": {"electrons_per_atom": 9.0, "centre_eV": -2.34, "lower_mark_eV": -3.7, "upper_mark_eV": -1.2}, "In 5s": {"electrons_per_atom": 1.4, "centre_eV": -4.61, "lower_mark_eV": -9.0, "upper_mark_eV": -0.6}, "In 5p": {"electrons_per_atom": 1.8, "centre_eV": -4.59, "lower_mark_eV": -9.9, "upper_mark_eV": -0.9}, "Sn 5s": {"electrons_per_atom": 1.5, "centre_eV": -7.67, "lower_mark_eV": -10.5, "upper_mark_eV": -2.8}, "Sn 5p": {"electrons_per_atom": 2.6, "centre_eV": -3.91, "lower_mark_eV": -8.3, "upper_mark_eV": -1.1}}, "states_at_the_fermi_level_per_eV_per_atom": 0.53, "mean_states_per_eV_per_atom_in_ranges_from_the_fermi_level": {"−1.5 to 0 eV": 0.46, "−0.3 to 0 eV": 0.48, "0 to 0.3 eV": 0.52, "0 to 1.5 eV": 0.45}, "shares_at_the_fermi_level_percent": {"Ni 3d": 39, "Sn 5p": 35, "Sn 5s": 15, "In 5s": 4, "In 5p": 4, "the rest": 4}, "states_at_the_fermi_level_per_eV_per_atom_of_its_element": {"Ni 3d": 0.57, "In 5s": 0.22, "In 5p": 0.21, "Sn 5s": 0.14, "Sn 5p": 0.34}}, "ground_state": {"method": "r²SCAN", "program": "our DFT code", "energy_above_hull_meV_per_atom": 135, "magnetic_order": "none"}, "notes_on_the_results": {"notes": ["Within 1.5 eV of the Fermi level the density of states, per eV and atom and averaged over about 0.1 eV, is highest (0.72) at the lower end of that range. Within 1.5 eV of the Fermi level it is lowest (0.34) at −1.00 eV."]}, "run_times": {"this_property": ["Our DFT code, r²SCAN single point with density of states (11 atoms, 8×8×8 k-mesh, 14×14×14 k-mesh for the density of states): 1.8 min on 16 vCPUs (Intel Xeon)."]}}